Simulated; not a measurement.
{"formula": "Sr2MgIn3Ga4", "space_group": "P-4m2", "property": "relaxed structure and formation energy", "method": {"name": "r²SCAN", "program": "dft", "known_error": "On alloys and other crystals with few anions or none in our tests, it missed measured formation enthalpies by 0.05 eV per atom and volumes by 1.5% on average. Its competing phases and elements may have used any of our builds. Put on one zero, their energies agreed within 0.13 meV per atom in nine of ten, but about one magnetic run in fifty ended in another state."}, "notes": ["A learned potential took the relaxation's first steps, and DFT finished it. No distortion of lower symmetry was looked for, except any that an order of spins or orbitals brings, so the crystal may be unstable against one.", "The hull is built from a list of measured and predicted phases of these elements, in the same method. Most of those were relaxed by a learned potential and then loosely by DFT, which in a few left the potential's cell as it was.", "The states at the Fermi level are averaged over about 0.1 eV.", "A label such as In1 counts that element's sites, in the structure's order.", "Our list of phases has no other structure of this formula, so none was compared."], "structure": {"cell": {"a": 4.601, "c": 11.601}, "sites": [["Sr", "2g", 0, 0.5, 0.2562], ["Mg", "1a", 0, 0, 0], ["In", "1b", 0.5, 0.5, 0], ["In", "2g", 0, 0.5, 0.6332], ["Ga", "1c", 0.5, 0.5, 0.5], ["Ga", "1d", 0, 0, 0.5], ["Ga", "2g", 0, 0.5, 0.8626]], "relaxed_in": "r²SCAN", "before_relaxation": {"source": "a calculated one from the Alexandria database", "space_group": "P-4m2", "cell": {"a": 4.611, "c": 11.921}, "sites": [["Sr", "2g", 0, 0.5, 0.2507], ["Mg", "1a", 0, 0, 0], ["In", "1b", 0.5, 0.5, 0], ["In", "2g", 0, 0.5, 0.6357], ["Ga", "1c", 0.5, 0.5, 0.5], ["Ga", "1d", 0, 0, 0.5], ["Ga", "2g", 0, 0.5, 0.8625]]}}, "values": {"formation_energy_eV_per_atom": -0.427, "energy_above_hull_meV_per_atom": 34, "cohesive_energy_eV_per_atom": 2.81, "band_gap_eV": 0.0, "states_at_fermi_level_per_eV_per_atom": 0.26, "unenhanced_sommerfeld_coefficient_mJ_per_K2_per_mol_of_atoms": 0.61, "density_g_per_cm3": 5.56, "volume_Å3_per_atom": 24.56, "magnetic_order": "none", "dimensions_of_bonding": 3, "is_polar": false, "nearest_neighbours_Å": {"In–Ga": 2.66, "Mg–Ga": 2.8, "Sr–In": 3.5}, "neighbours": {"Sr": "6 In (4 at 3.50 and 2 at 3.76 Å), 8 Ga (4 at 3.53 and 4 at 3.65 Å) and 2 Mg at 3.76 Å", "Mg": "4 Ga at 2.80 Å, 4 In at 3.25 Å and 4 Sr at 3.76 Å [distorted cuboctahedron]", "In1": "4 Ga at 2.80 Å, 4 Mg at 3.25 Å and 4 Sr at 3.76 Å [distorted cuboctahedron]", "In2": "5 Ga (1 at 2.66 and 4 at 2.77 Å) and 4 Sr at 3.50 Å", "Ga1 and Ga2": "4 In at 2.77 Å, 4 Ga at 3.25 Å and 4 Sr at 3.65 Å [distorted cuboctahedron]", "Ga3": "3 In (1 at 2.66 and 2 at 2.80 Å), 2 Mg at 2.80 Å and 4 Sr at 3.53 Å"}, "lowest_mixture_of_other_formulas": [{"formula": "SrGa4", "space_group": "I4/mmm", "share_of_atoms": 0.5, "formation_energy_eV_per_atom": -0.479, "structure_is_from": "the Materials Project"}, {"formula": "SrMgIn3", "space_group": "I-4m2", "share_of_atoms": 0.5, "formation_energy_eV_per_atom": -0.444, "structure_is_from": "the Materials Project"}], "energy_above_that_mixture_meV_per_atom": 34}, "notes_on_the_results": {"notes": ["The formation energy is relative to fcc Sr (ferromagnetic in r²SCAN, unlike the real metal; the moments lower that metal by about 8 meV per Sr atom), hcp Mg, tetragonal In and α-Ga.", "No moments survive from a start with parallel spins."]}, "run_times": {"relaxation_and_ground_state": ["The learned potential PET-MAD, first guess at the structure, which DFT may not use (10 atoms): 10 s on 4 vCPUs (AMD EPYC).", "r²SCAN single point, 4 runs (10 atoms): from 11 s (128 k-points, light settings) to 15 s (128 k-points, spin-polarised, light settings) on 4 vCPUs (AMD EPYC), summing to 54 s.", "r²SCAN relaxation (10 atoms, 144 k-points, 4 steps): 23 s on 4 vCPUs (AMD EPYC).", "r²SCAN relaxation (10 atoms, 384 k-points, 4 steps): 14 s on 16 vCPUs (AMD EPYC).", "r²SCAN single point with band energies (10 atoms, 196 k-points, bands at 101 k-points): 14 s on 16 vCPUs (AMD EPYC).", "Together these used 13 vCPU-minutes."]}}